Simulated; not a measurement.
{"formula": "Ba6Y2Ti4O17", "space_group": "P6_3/mmc", "property": "spin–orbit splittings at the band edges", "method": {"name": "r²SCAN with spin–orbit coupling", "program": "dft", "known_error": "In our tests on 11 semiconductors with no atom heavier than tellurium, r²SCAN's split-off energies were typically 5% under the measured ones (in Carrier and Wei, arXiv:cond-mat/0403409), while its gaps are usually too narrow, and its spin splittings have had only one test against measurement (Sakano et al., arXiv:1205.3005)."}, "notes": ["The bands, and so the gap, were made self-consistent with spin–orbit coupling, with no atom moved.", "The crystal has an inversion, which with time reversal keeps every level twofold, so no band's spins are split.", "The remaining notes are on the crystal's structure and ground state.", "In a wide-gap oxide of Ti, V, Nb, Ta, Mo or W, the gap in r²SCAN is typically 0 to 15% below the measured edge of absorption, by our tests."], "values": {"r²SCAN_gap_without_the_coupling_eV": 3.22, "r²SCAN_gap_with_the_coupling_eV": 3.22, "valence_top_at": "Γ", "conduction_bottom_at": "Γ", "valence_spin_splitting_meV": 0, "valence_spin_splitting_coefficient_α_eV_Å": 0, "conduction_spin_splitting_meV": 0, "conduction_spin_splitting_coefficient_α_eV_Å": 0}, "structure": {"cell": {"a": 5.934, "c": 29.719}, "sites": [["Ba", "2a", 0, 0, 0], ["Ba", "2b", 0, 0, 0.25], ["Ba", "4f", "1/3", "2/3", 0.0897], ["Ba", "4f", "1/3", "2/3", 0.6843], ["Y", "4e", 0, 0, 0.1268], ["Ti", "4f", "1/3", "2/3", 0.2039], ["Ti", "4f", "1/3", "2/3", 0.5543], ["O", "4f", "1/3", "2/3", 0.005], ["O", "6h", 0.4819, 0.9638, 0.25], ["O", "12k", 0.1681, 0.3362, 0.5772], ["O", "12k", 0.1757, 0.3514, 0.1698]], "relaxed_in": "r²SCAN", "starting_structure": "a measured one from the Crystallography Open Database"}, "ground_state": {"method": "r²SCAN", "program": "dft", "energy_above_hull_meV_per_atom": 0, "magnetic_order": "none"}, "notes_on_the_results": {"notes": ["Without the coupling, neither edge is a threefold level that lies clear of the other bands, so no split-off energy is given."]}, "run_times": {"this_property": ["r²SCAN+SOC single point with band energies (58 atoms, 16 k-points, with a search for the band edges over many further k-points): 68 s on 16 vCPUs (AMD EPYC)."]}}